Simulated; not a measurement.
{"formula": "K3SbS4", "space_group": "Cmc2_1", "property": "phonon spectrum", "method": {"name": "harmonic phonons by finite displacements in r²SCAN+rVV10", "program": "The DFT code for the forces and phonopy 4.13 for the interpolation, with our own scripts for the force constants and sums", "known_error": "In our tests of r²SCAN on insulators without moments, the highest optical frequency at Γ, without any longitudinal shift, was typically 1.3% from the measured one (91 crystals) and the entropy at 298 K 1.2% (62), with nine in ten within about 6 and 4%, but one soft polar mode was 30% too low."}, "notes": ["The force constants are from frozen waves at 6 distinct wavevectors, on a superlattice that is at least 15 Å across.", "The LO–TO splitting is from Born charges and ε∞ found by perturbation theory with r²SCAN.", "The optical frequencies at Γ are without the shift of the longitudinal modes.", "The sums over the modes are given whether or not the crystal survives to each temperature, and leave out anharmonicity and thermal expansion.", "An instability between the calculated wavevectors could be missed, as could a weak one to a uniform strain.", "The Debye temperature is that of a Debye spectrum with the same mean frequency, and can lie far from the usual one, which rests on the sound waves.", "Wavevectors q are in the reciprocal axes of the conventional cell.", "The values leave out spin–orbit coupling.", "The remaining notes are on the crystal's structure and ground state.", "The gap in r²SCAN+rVV10 is typically 20 to 30% too narrow, by our tests."], "caution": "Some of these results are doubtful; see the notes after them.", "structure": {"cell": {"a": 10.585, "b": 11.229, "c": 7.64}, "sites": [["K", "4a", 0, 0.2026, 0], ["K", "8b", 0.2235, 0.4698, 0.0091], ["Sb", "4a", 0, 0.2552, 0.5009], ["S", "4a", 0, 0.07, 0.356], ["S", "4a", 0, 0.4106, 0.294], ["S", "8b", 0.1808, 0.2707, 0.6776]], "relaxed_in": "r²SCAN+rVV10", "starting_structure": "a measured one from the Crystallography Open Database"}, "values": {"has_imaginary_modes": false, "highest_frequency_cm-1": 388, "optical_frequencies_at_gamma_cm-1": [24, 50, 54, 59, 62, 64, 68, 86, 86, 88, 88, 96, 106, 117, 118, 134, 134, 135, 140, 144, 148, 151, 152, 152, 156, 156, 160, 180, 181, 182, 182, 198, 199, 199, 200, 203, 204, 353, 354, 362, 366, 368, 371, 374, 377], "highest_longitudinal_frequency_at_gamma_cm-1": 388, "frequencies_at_zone_boundary_cm-1": {"q = (0, 0, 1/2)": [20, 20, 34, 34, 51, 51, 62, 62, 79, 79, 80, 80, 102, 102, 104, 104, 107, 107, 124, 124, 135, 135, 146, 146, 149, 149, 153, 153, 161, 161, 181, 181, 189, 189, 198, 198, 200, 200, 213, 213, 354, 354, 366, 366, 372, 372, 382, 382], "q = (1/2, 1/2, 0)": [22, 28, 31, 39, 57, 58, 60, 64, 67, 71, 85, 87, 97, 97, 105, 106, 108, 110, 124, 125, 136, 139, 140, 146, 147, 149, 154, 155, 157, 157, 179, 181, 191, 192, 197, 199, 201, 202, 210, 213, 353, 353, 368, 368, 369, 371, 381, 383], "q = (1, 0, 0)": [37, 43, 46, 50, 62, 63, 65, 68, 69, 76, 78, 85, 90, 104, 104, 106, 106, 109, 115, 122, 139, 139, 140, 143, 145, 146, 150, 153, 155, 158, 191, 191, 192, 195, 195, 198, 199, 201, 201, 206, 353, 354, 362, 368, 372, 372, 377, 381], "q = (1/2, 1/2, 1/2)": [40, 40, 48, 48, 63, 63, 66, 66, 73, 73, 83, 83, 96, 96, 103, 103, 110, 110, 116, 116, 137, 137, 140, 140, 148, 148, 152, 152, 160, 160, 189, 189, 193, 193, 197, 197, 200, 200, 204, 204, 353, 353, 365, 365, 372, 372, 380, 380], "q = (1, 0, 1/2)": [52, 52, 63, 63, 64, 64, 72, 72, 76, 76, 79, 79, 96, 96, 101, 101, 108, 108, 114, 114, 118, 118, 142, 142, 147, 147, 153, 153, 168, 168, 190, 190, 194, 194, 198, 198, 198, 198, 202, 202, 354, 354, 368, 368, 373, 373, 374, 374]}, "dispersion_cm-1": {"(ζ, 0, 0)": {"ζ = 0": [0, 0, 0, 24, 50, 55, 59, 62, 64, 78, 87, 87, 88, 89, 96, 106, 117, 117, 134, 135, 135, 140, 144, 148, 151, 152, 152, 156, 156, 160, 180, 181, 182, 182, 199, 199, 200, 203, 204, 228, 353, 354, 363, 366, 371, 374, 377, 388], "ζ = 1/2*": [17, 30, 46, 49, 52, 55, 57, 64, 68, 77, 82, 83, 93, 98, 102, 107, 110, 112, 127, 128, 136, 139, 141, 146, 146, 150, 151, 152, 157, 159, 184, 184, 186, 192, 198, 199, 199, 202, 204, 218, 353, 353, 363, 368, 372, 374, 375, 386], "ζ = 1": [37, 43, 46, 50, 62, 63, 65, 68, 69, 76, 78, 85, 90, 104, 104, 106, 106, 109, 115, 122, 139, 139, 140, 143, 145, 146, 150, 153, 155, 158, 191, 191, 192, 195, 195, 198, 199, 201, 201, 206, 353, 354, 362, 368, 372, 372, 377, 381]}, "(0, ζ, 0)": {"ζ = 0": [0, 0, 0, 24, 50, 54, 59, 62, 64, 68, 86, 88, 89, 91, 98, 106, 117, 117, 134, 134, 135, 141, 144, 148, 151, 152, 152, 156, 156, 160, 180, 182, 182, 182, 198, 199, 200, 203, 204, 227, 354, 354, 366, 368, 371, 374, 377, 385], "ζ = 1/2*": [20, 25, 42, 45, 48, 52, 55, 64, 69, 71, 81, 86, 95, 97, 98, 106, 114, 120, 125, 132, 137, 138, 140, 143, 146, 149, 150, 156, 156, 157, 183, 187, 188, 190, 197, 199, 200, 201, 202, 219, 353, 354, 366, 368, 368, 373, 379, 382], "ζ = 1": [37, 43, 46, 50, 62, 63, 65, 68, 69, 76, 78, 85, 90, 104, 104, 106, 106, 109, 115, 122, 139, 139, 140, 143, 145, 146, 150, 153, 155, 158, 191, 191, 192, 195, 195, 198, 199, 201, 201, 206, 353, 354, 362, 368, 372, 372, 377, 381]}, "(0, 0, ζ)": {"ζ = 0": [0, 0, 0, 24, 51, 54, 59, 62, 65, 68, 86, 87, 88, 93, 96, 106, 117, 118, 134, 135, 136, 140, 144, 148, 151, 152, 152, 156, 156, 160, 181, 181, 182, 182, 198, 199, 200, 203, 204, 228, 353, 354, 363, 368, 371, 374, 377, 387], "ζ = 1/4*": [9, 19, 23, 41, 47, 55, 57, 61, 67, 69, 85, 87, 94, 98, 101, 105, 113, 114, 129, 134, 135, 137, 144, 145, 149, 151, 152, 155, 158, 160, 181, 182, 185, 187, 198, 199, 199, 201, 205, 223, 353, 354, 363, 369, 369, 376, 377, 386], "ζ = 1/2": [20, 20, 34, 34, 51, 51, 62, 62, 79, 79, 80, 80, 102, 102, 104, 104, 107, 107, 124, 124, 135, 135, 146, 146, 149, 149, 153, 153, 161, 161, 181, 181, 189, 189, 198, 198, 200, 200, 213, 213, 354, 354, 366, 366, 372, 372, 382, 382]}}, "density_of_states": {"bin_width_cm-1": 20, "percent_of_modes": [1, 4, 8, 9, 7, 10, 8, 14, 2, 15, 6, 0, 0, 0, 0, 0, 0, 4, 11, 2]}, "mean_frequency_cm-1": 166, "mean_frequency_by_element_cm-1": {"K": 112, "Sb": 161, "S": 207}, "debye_temperature_of_the_mean_frequency_K": 318, "widest_gap_cm-1": 125, "branch_groups": [{"branches": 30, "range_cm-1": [0, 168], "kinetic_energy_percent": {"K": 55, "S": 32, "Sb": 13}}, {"branches": 10, "range_cm-1": [179, 228], "kinetic_energy_percent": {"S": 79, "K": 16}}, {"branches": 2, "range_cm-1": [353, 354], "kinetic_energy_percent": {"S": 99}}, {"branches": 6, "range_cm-1": [362, 388], "kinetic_energy_percent": {"S": 75, "Sb": 25}}], "zero_point_energy_meV_per_atom": 30.8, "vibrational_free_energy_meV_per_atom": {"50 K": 30, "100 K": 25, "200 K": 3, "298 K": -30, "600 K": -173, "1000 K": -422}, "vibrational_entropy_J_per_K_mol_atoms": {"50 K": 5.4, "100 K": 14.1, "200 K": 27.5, "298 K": 36.4, "600 K": 53.2, "1000 K": 65.8}, "isochoric_heat_capacity_J_per_K_mol_atoms": {"50 K": 8.9, "100 K": 16.2, "200 K": 21.6, "298 K": 23.3, "600 K": 24.5, "1000 K": 24.8}, "isochoric_specific_heat_at_298_K_J_per_g_K": 0.507, "mean_on_site_force_constant_N_per_m": {"K": 34, "Sb": 307, "S": 103}, "rms_displacement_along_one_axis_at_298_K_Å": null, "rms_displacement_along_one_axis_at_0_K_Å": {"K": 0.07, "Sb": 0.041, "S": 0.062}, "rms_displacement_by_axis_at_298_K_Å": null}, "measured": ["The measured highest Raman-active phonon that isn't an LO mode is about 390 cm⁻¹, by Raman scattering, on a milled, partly amorphous powder (Nakao et al., Electrochemistry, 2025).", "A measured frequency includes anharmonicity, which a harmonic one leaves out, and a mode that the measurement doesn't see can lie higher."], "ground_state": {"method": "r²SCAN+rVV10", "program": "dft", "energy_above_hull_meV_per_atom": 0, "magnetic_order": "none"}, "notes_on_the_results": {"notes": ["The zone's boundary is listed only where a wave doubles the cell. The softest mode there has 60% of its kinetic energy on K, 26% on S and 14% on Sb, and moves the atoms mostly along a. K moves furthest.", "In the interpolation, a few waves near zero frequency give 18% of the atoms' mass-weighted mean square displacement when warm. So the displacements at 298 K are unsettled and may be far off, and those at 0 K and the sums at 50 to 200 K are less sure than the rest.", "The dispersion's lines are in the reciprocal axes of the conventional cell, and run from Γ up to the wave that doubles the primitive cell. A point with * is interpolated, which is least sure for the lowest branches, and can make a real mode imaginary. At ζ = 0 the longitudinal modes have their shift for that direction. Here the interpolation may well make the lowest modes too soft."]}, "run_times": {"this_property": ["r²SCAN+rVV10 single point (16 atoms, 32 k-points): 14 s on 4 vCPUs (AMD EPYC).", "r²SCAN+rVV10 single point, 119 runs: from 6 s (16 atoms, 32 k-points) to 30 s (32 atoms, 16 k-points) on 16 vCPUs, summing to 32 min.", "r²SCAN DFPT permittivity and Born charges with their ground state (16 atoms, 32 k-points, further k-points of its own for the field's response): 96 s on 4 vCPUs (Intel Xeon Platinum 8488C).", "phonopy, phonon spectrum and thermal properties from given force constants (16 atoms): 4 s on 4 vCPUs (Intel Xeon).", "phonopy, phonon density of states from given force constants (16 atoms): 2 s on 4 vCPUs (Intel Xeon).", "phonopy, phonon dispersion from given force constants (16 atoms): 2 s on 4 vCPUs (AMD EPYC).", "Together these used 8.6 vCPU-hours."]}}